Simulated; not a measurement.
{"formula": "InTe", "space_group": "Fm-3m", "property": "the optical frequencies, with the atoms that move in each", "method": {"name": "lattice dynamics at Γ, starting from the crystal as relaxed in PBE0", "program": "our DFT code", "run_in": "PBE0", "as_run": ["Our DFT code calculated the vibrations at Γ from displacements in PBE0, for the relaxed crystal. No second code here has checked a metal's vibrations in a hybrid."], "in_general": "The harmonic frequencies at the zone centre of the primitive cell are calculated in the ground state's own method and magnetic order, for a metal or an insulator. They leave out the longitudinal shift, anharmonicity and the rest of the zone, so they can't show that a crystal is stable. Against 15 or more crystals' measurements, r²SCAN's and HSE06's highest frequency was typically 2 or 3% off, more if soft. Our DFT code gives the force constants, or VASP the forces on displaced atoms, from which our own scripts take them. The scripts impose the crystal's symmetry and the acoustic sum rule, and find the modes."}, "values": {"lowest_optical_vibration_at_Γ_in_cm⁻¹": 79, "highest_vibration_at_Γ_without_the_longitudinal_shift_in_cm⁻¹": 79}, "structure": {"cell": {"a": 6.217}, "sites": [["In", "4a", 0, 0, 0], ["Te", "4b", 0.5, 0.5, 0.5]], "relaxed_in": "PBE0", "starting_structure": "a measured one from the Crystallography Open Database"}, "notes_on_the_results": {"notes": ["Our DFT code calculated the vibrations at Γ from displacements in PBE0, for the relaxed crystal. No second code here has checked a metal's vibrations in a hybrid.", "Optical vibrations at Γ in cm⁻¹: 79 (×3). Its kinetic energy is 53% In and 47% Te.", "Each element's frequency in cm⁻¹, if one of its atoms moved in every primitive cell, all in step, with the other atoms held, as a root mean square over sites and directions: In 58 and Te 55. The root mean square of all the frequencies at Γ, with the three acoustic ones as zero, is 56 cm⁻¹."]}, "run_times": {"this_calculation": ["Our DFT code, PBE0 finite-difference Γ-point phonons with their ground state (2 atoms, 15×15×15 k-mesh): 1.7 min on 32 vCPUs (AMD EPYC).", "Our DFT code, r²SCAN single point with band energies (2 atoms, 9×9×9 k-mesh, bands at 132 k-points): 6 s on 4 vCPUs (AMD EPYC).", "Together these used 54 vCPU-minutes."]}}